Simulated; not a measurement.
{"formula": "Au5InGe", "space_group": "P4/mmm", "property": "plasma frequency and Fermi velocity", "method": {"name": "r²SCAN", "program": "The DFT code and BoltzTraP2 26.3.1", "known_error": "In our tests on 28 metals, its plasma frequencies missed the measured ones by 13% in the median and were mostly too high, most of all in the magnets Fe and FeSn, at 1.7 and 2.6 times the measured."}, "notes": ["BoltzTraP2 interpolated the bands from 160 irreducible k-points. The sums over the Fermi surface are at 300 K, without spin–orbit coupling. The plasma frequency is Drude's, unscreened. All electrons are taken to have one mean free path λ, which isn't calculated. Correlations that make electrons heavier are left out."], "values": {"plasma_frequency_eV": 7.1, "rms_fermi_velocity_1e5_m_per_s": 10.8, "resistivity_times_mean_free_path_1e-16_ohm_m2": 11.0, "lowest_plasma_frequency_eV": 6.48, "highest_plasma_frequency_eV": 7.38, "resistivity_times_mean_free_path_along_best_axis_1e-16_ohm_m2": 10.2, "resistivity_times_mean_free_path_along_worst_axis_1e-16_ohm_m2": 12.8}, "structure": {"cell": {"a": 4.368, "c": 6.903}, "sites": [["Au", "1a", 0, 0, 0], ["Au", "4i", 0, 0.5, 0.2827], ["In", "1c", 0.5, 0.5, 0], ["Ge", "1b", 0, 0, 0.5]], "relaxed_in": "r²SCAN", "starting_structure": "a calculated one from the Alexandria database"}, "ground_state": {"method": "r²SCAN", "program": "dft", "energy_above_hull_meV_per_atom": 63, "magnetic_order": "none"}, "notes_on_the_results": {"notes": ["The plasma frequency is 7.38 eV in the ab plane and 6.48 along c, with a root mean square of 7.10. On their own k-mesh, these sums have 0.31 states per eV and atom at the Fermi level.", "The resistivity times λ is 10.2 × 10⁻¹⁶ Ω m² in the ab plane and 12.8 along c, with a harmonic mean of 11.0."]}, "run_times": {"this_property": ["r²SCAN single point with band energies, 2 runs (7 atoms, 384 k-points): 17 s (bands at 72 k-points) and 18 s (bands at 160 k-points) on 4 vCPUs (AMD EPYC).", "r²SCAN single point with band energies (7 atoms, 384 k-points, bands at 320 k-points): 14 s on 16 vCPUs (AMD EPYC).", "BoltzTraP2, band interpolation and Boltzmann transport, 2 runs (7 atoms, 5 bands): 8 s (72 irreducible k-points) and 11 s (160 irreducible k-points) on 4 vCPUs (AMD EPYC).", "Together these used 7.3 vCPU-minutes."]}}